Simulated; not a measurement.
{"material": "amorphous SiO₂/largely crystalline HfO₂ with an oxide layer of 75% Ba and 25% Pb", "family": "dipole layers between amorphous silica and largely crystalline hafnia", "design": {"dopant": "Pb", "codopant": "Ba", "share": 75}, "added_cations_1e14_per_cm2": {"Ba": 5.44, "Pb": 1.81}, "method": "Learned potentials made this structure. NEP89 quenched the two films, and PET-MAD relaxed them, and then, with every mass set to 25 u, melted the middle of the stack at 5000 K, held it at 3200 K for 4.5 ps, cooled it to 1400 K in 9 ps and then to 100 K, and relaxed it. r²SCAN at 500 eV (PAW, Γ point, dipole correction) then relaxed it for up to 12 steps, towards 0.12 eV/Å. Atoms tagged 0 stayed where the potentials put them, and those tagged 2 moved as one body. The undoped stacks' and crystalline oxides' values were calculated beforehand in the DFT code, with the same PAW files. A threshold shift is the vacuum step of a blank, which is the same stack with a layer of HfO₂, less this stack's.", "check_against_measurements": "This method missed its check: for six elements, differences between mean shifts were 0.32 V off, where 0.25 was allowed and predicting no change gives 0.44. That supports a large change's direction, and not its size. The other quantities are unchecked. No measured shift was compared for Ba. No measured shift was compared for Pb.", "limits": "There is no silicon channel, gate metal or fixed charge, and the layer was put at the interface by hand. The potentials have no explicit long-range electrostatics. PET-MAD's energies favour large dipoles more than r²SCAN's do, so it probably exaggerates differences between layers. The slab's free faces can set its gap. The melt's height is fixed by an assumed volume for each oxide, which the added thickness mostly repeats.", "note": "This is one small glass. Its step scatters from glass to glass by 0.6 to 1.2 V, depending on the layer, so only the mean of many is a prediction. A state's shares are as the DFT code divides it among the atoms, and another division would give other shares.", "zero_of_the_shifts": "The blank only adds HfO₂ to HfO₂, which should shift nothing, yet its vacuum step lies 0.26 ± 0.05 V from that of the stack with no layer, for an unknown cause. So the zero of these shifts is unsure by about that much, and those from the blank were mostly more negative than the measured ones.", "threshold_shift_of_all_cells_V": {"mean": -1.368, "standard_error": 0.085, "cells": 128, "mean_from_the_stack_with_no_layer": -1.103}, "r2SCAN": {"vacuum_step_hafnia_less_silica_eV": -0.161, "slab_gap_eV": 3.497, "highest_filled_state_shares": {"O": 0.71, "Si": 0.02, "Hf": 0.02, "Ba": 0.01, "Pb": 0.24}, "lowest_empty_state_shares": {"O": 0.68, "Si": 0.21, "Hf": 0.0, "Ba": 0.07, "Pb": 0.03}, "threshold_shift_V": -0.984, "largest_force_left_eV_per_angstrom": 0.563, "dopants": {"Ba": {"effective_coordination_number": 4.9, "oxygen_bond_angstrom": 2.663, "share_of_its_oxygens_on_Si": 0.74, "share_of_its_oxygens_on_Hf": 0.33}, "Pb": {"effective_coordination_number": 3.16, "oxygen_bond_angstrom": 2.319, "share_of_its_oxygens_on_Si": 0.71, "share_of_its_oxygens_on_Hf": 0.29}}, "Si_O_Si_bridges": 41, "oxygens_on_one_Si": 14, "O_O_bonds": 0}, "structure_from_the_learned_potentials": {"cell_angstrom": [10.5, 10.5, 30.0], "elements": "O O O O O O O O O Si O O Si Si O Si Si Si O O O O O O O Si O O O O O Si O O O O O O O O O O Si Si Si O Si O O O Si O O O Si Si O O Si Si Si O Si O Si Si O O Si O Si Si O Hf O O Hf Hf Hf O O Hf Hf O O O O Hf O O O O Hf Hf Hf Hf Hf O O O O Hf Hf O O O Hf O Hf O O O Hf Hf O O Hf O O Hf O Hf O O O Hf Hf O O O O O O Hf O O O O O O O O O O O O Ba Ba Ba Pb Ba O Pb O O Ba Ba O O O", "tags": "0110111011010100010100100010011100100001110011011111110100010000010011112111221212211112112211111122211222221222112122222212122111112212221211111111111111111111", "positions_angstrom": [[2.528, 2.356, 8.0], [3.602, 10.444, 12.132], [8.834, 0.181, 10.662], [9.384, 2.866, 5.727], [9.745, 2.692, 11.36], [0.563, 0.674, 12.274], [7.761, 1.675, 12.578], [5.701, 1.542, 8.386], [6.002, 4.363, 14.315], [2.386, 6.638, 10.157], [9.777, 0.232, 5.997], [0.965, 6.053, 10.686], [1.121, 2.605, 8.774], [7.378, 0.282, 13.388], [4.651, 5.591, 5.458], [5.046, 5.304, 8.612], [5.757, 1.38, 6.773], [8.916, 9.235, 9.924], [10.267, 6.33, 7.813], [8.009, 5.776, 15.273], [6.161, 8.542, 8.115], [0.676, 4.146, 8.618], [2.705, 7.843, 11.196], [8.3, 8.687, 6.446], [2.06, 7.514, 8.598], [2.782, 2.344, 6.382], [10.25, 1.383, 14.704], [6.246, 7.569, 5.672], [6.214, 5.723, 7.58], [6.943, 3.964, 16.881], [10.072, 8.233, 10.463], [9.984, 6.629, 10.985], [2.756, 3.814, 5.694], [6.211, 10.37, 6.298], [5.553, 6.196, 16.22], [10.495, 1.789, 7.933], [9.468, 9.701, 8.452], [2.093, 6.323, 6.288], [4.251, 1.66, 6.16], [5.077, 9.331, 10.278], [1.404, 2.037, 10.251], [7.554, 8.408, 10.175], [6.706, 8.83, 6.618], [8.045, 3.649, 6.314], [5.043, 10.484, 11.47], [0.786, 9.39, 14.177], [3.29, 5.213, 6.276], [5.464, 6.65, 9.676], [1.609, 3.194, 12.711], [3.412, 5.439, 10.158], [10.381, 0.142, 13.706], [5.521, 3.947, 9.463], [7.544, 2.447, 10.063], [9.461, 6.569, 12.462], [1.117, 7.121, 7.327], [6.601, 5.053, 15.666], [1.428, 1.684, 5.733], [7.371, 4.934, 5.486], [9.78, 4.975, 8.579], [0.789, 2.239, 11.798], [6.162, 5.963, 5.975], [6.855, 2.518, 6.337], [9.676, 9.382, 6.881], [8.59, 4.231, 7.754], [10.389, 1.69, 6.301], [6.027, 8.151, 9.638], [3.717, 4.89, 7.806], [0.492, 8.458, 6.636], [8.487, 1.686, 11.117], [9.145, 5.559, 9.98], [5.955, 2.417, 9.698], [3.897, 6.214, 16.415], [3.486, 9.001, 24.542], [3.504, 4.072, 18.921], [1.598, 2.871, 18.671], [5.277, 5.265, 18.959], [1.737, 2.6, 24.112], [1.738, 7.849, 24.11], [0.009, 4.144, 19.31], [6.989, 6.56, 24.479], [3.426, 0.194, 20.891], [3.486, 5.185, 23.012], [5.237, 7.848, 24.111], [3.231, 6.454, 14.944], [5.144, 2.703, 18.688], [7.037, 0.161, 20.89], [7.002, 5.343, 20.892], [10.491, 10.436, 23.011], [10.359, 9.9, 16.994], [3.713, 7.489, 17.465], [10.485, 3.751, 24.536], [5.236, 9.316, 22.722], [1.808, 1.525, 20.389], [5.149, 1.393, 20.321], [5.207, 6.552, 20.457], [0.012, 9.659, 18.89], [6.926, 4.009, 18.899], [0.014, 0.225, 20.789], [10.488, 6.561, 24.478], [3.489, 1.311, 24.484], [1.738, 4.064, 22.72], [7.162, 9.452, 19.119], [3.376, 9.228, 18.598], [8.74, 9.319, 22.718], [1.74, 1.338, 22.53], [8.741, 6.59, 22.524], [8.737, 2.598, 24.105], [10.488, 9.003, 24.536], [8.738, 1.634, 20.432], [6.984, 3.749, 24.532], [5.234, 1.336, 22.524], [6.988, 1.309, 24.475], [8.572, 6.634, 20.382], [1.924, 6.718, 20.378], [5.237, 6.587, 22.527], [5.221, 10.191, 19.066], [5.236, 2.599, 24.106], [8.737, 4.068, 22.717], [8.743, 1.34, 22.522], [10.487, 5.184, 23.01], [1.74, 6.586, 22.527], [6.988, 10.433, 23.01], [0.021, 2.826, 20.781], [3.487, 3.752, 24.538], [1.703, 5.346, 18.991], [6.986, 5.185, 23.01], [3.487, 10.434, 23.016], [10.47, 5.715, 20.835], [8.832, 9.988, 13.491], [3.687, 10.089, 16.799], [3.477, 5.35, 20.853], [3.713, 7.854, 20.222], [1.74, 9.313, 22.718], [8.739, 7.851, 24.107], [6.756, 7.774, 20.143], [3.487, 6.56, 24.482], [10.488, 1.31, 24.482], [5.235, 4.066, 22.716], [1.418, 8.214, 19.168], [6.988, 9.001, 24.535], [6.953, 2.629, 20.436], [1.872, 0.215, 18.787], [8.731, 5.364, 18.889], [8.666, 0.329, 18.897], [6.739, 0.488, 14.814], [3.459, 4.744, 17.005], [3.7, 4.672, 12.944], [1.846, 1.233, 16.349], [9.299, 7.94, 15.516], [2.808, 8.536, 13.494], [2.084, 9.918, 10.018], [3.465, 2.681, 20.525], [5.419, 9.106, 15.752], [8.914, 2.911, 18.749], [7.132, 9.203, 17.155], [8.346, 1.434, 16.538], [8.288, 4.486, 13.072], [6.306, 10.048, 12.406], [9.082, 8.285, 19.383], [5.241, 1.532, 10.875]]}, "structure_after_r2SCAN": {"cell_angstrom": [10.5, 10.5, 30.0], "elements": "O O O O O O O O O Si O O Si Si O Si Si Si O O O O O O O Si O O O O O Si O O O O O O O O O O Si Si Si O Si O O O Si O O O Si Si O O Si Si Si O Si O Si Si O O Si O Si Si O Hf O O Hf Hf Hf O O Hf Hf O O O O Hf O O O O Hf Hf Hf Hf Hf O O O O Hf Hf O O O Hf O Hf O O O Hf Hf O O Hf O O Hf O Hf O O O Hf Hf O O O O O O Hf O O O O O O O O O O O O Ba Ba Ba Pb Ba O Pb O O Ba Ba O O O", "tags": "0110111011010100010100100010011100100001110011011111110100010000010011112111221212211112112211111122211222221222112122222212122111112212221211111111111111111111", "positions_angstrom": [[2.528, 2.356, 8.0], [3.619, 10.483, 12.099], [8.79, 0.196, 10.645], [9.384, 2.866, 5.727], [9.743, 2.695, 11.379], [0.509, 0.559, 12.137], [7.72, 1.724, 12.579], [5.701, 1.542, 8.386], [5.607, 4.122, 13.846], [2.437, 6.683, 10.113], [9.777, 0.232, 5.997], [1.047, 6.045, 10.699], [1.121, 2.605, 8.774], [7.318, 0.318, 13.347], [4.651, 5.591, 5.458], [5.046, 5.304, 8.612], [5.757, 1.38, 6.773], [8.946, 9.244, 9.94], [10.267, 6.33, 7.813], [7.664, 5.531, 14.583], [6.161, 8.542, 8.115], [0.676, 4.146, 8.618], [2.794, 7.828, 11.18], [8.3, 8.687, 6.446], [2.06, 7.514, 8.598], [2.782, 2.344, 6.382], [10.753, 1.067, 14.67], [6.246, 7.569, 5.672], [6.214, 5.723, 7.58], [6.782, 3.784, 16.368], [10.102, 8.224, 10.469], [10.065, 6.623, 10.998], [2.756, 3.814, 5.694], [6.211, 10.37, 6.298], [5.318, 5.973, 15.718], [10.495, 1.789, 7.933], [9.468, 9.701, 8.452], [2.093, 6.323, 6.288], [4.251, 1.66, 6.16], [5.088, 9.332, 10.244], [1.396, 2.052, 10.252], [7.592, 8.403, 10.175], [6.706, 8.83, 6.618], [8.045, 3.649, 6.314], [5.049, 10.487, 11.437], [0.604, 8.932, 13.658], [3.29, 5.213, 6.276], [5.627, 6.615, 9.734], [1.63, 2.98, 12.789], [3.504, 5.514, 10.027], [10.467, -0.089, 13.601], [5.545, 3.947, 9.463], [7.56, 2.486, 10.067], [9.426, 6.48, 12.421], [1.117, 7.121, 7.327], [6.324, 4.8, 15.138], [1.428, 1.684, 5.733], [7.371, 4.934, 5.486], [9.78, 4.975, 8.579], [0.755, 2.151, 11.808], [6.162, 5.963, 5.975], [6.855, 2.518, 6.337], [9.676, 9.382, 6.881], [8.59, 4.231, 7.754], [10.389, 1.69, 6.301], [6.065, 8.158, 9.646], [3.717, 4.89, 7.806], [0.492, 8.458, 6.636], [8.484, 1.701, 11.142], [9.192, 5.578, 9.976], [5.972, 2.411, 9.693], [3.693, 6.031, 16.042], [3.359, 8.866, 24.037], [3.368, 3.966, 18.562], [1.498, 2.791, 18.218], [5.149, 5.14, 18.454], [1.61, 2.465, 23.606], [1.611, 7.714, 23.604], [-0.112, 4.045, 18.839], [6.862, 6.425, 23.973], [3.272, 0.018, 20.324], [3.36, 5.05, 22.506], [5.111, 7.713, 23.605], [2.894, 6.314, 14.636], [4.948, 2.566, 18.196], [6.937, 0.042, 20.398], [6.872, 5.19, 20.38], [10.364, 10.3, 22.506], [10.075, 9.392, 16.462], [3.556, 7.315, 17.063], [10.358, 3.616, 24.03], [5.109, 9.18, 22.217], [1.657, 1.373, 19.876], [5.033, 1.244, 19.81], [5.099, 6.435, 19.955], [-0.102, 9.508, 18.32], [6.792, 3.872, 18.384], [-0.099, 0.117, 20.286], [10.361, 6.426, 23.973], [3.362, 1.176, 23.979], [1.611, 3.93, 22.215], [7.091, 9.301, 18.656], [3.24, 9.137, 18.142], [8.613, 9.184, 22.213], [1.613, 1.203, 22.025], [8.614, 6.455, 22.019], [8.61, 2.463, 23.599], [10.361, 8.868, 24.031], [8.63, 1.498, 19.934], [6.858, 3.614, 24.026], [5.107, 1.201, 22.019], [6.862, 1.174, 23.97], [8.448, 6.498, 19.893], [1.806, 6.625, 19.894], [5.11, 6.452, 22.021], [5.144, 10.063, 18.572], [5.109, 2.464, 23.6], [8.61, 3.933, 22.212], [8.616, 1.204, 22.017], [10.36, 5.049, 22.504], [1.613, 6.452, 22.021], [6.861, 10.298, 22.504], [-0.101, 2.71, 20.291], [3.361, 3.617, 24.032], [1.57, 5.274, 18.501], [6.86, 5.05, 22.504], [3.361, 10.299, 22.51], [10.341, 5.574, 20.343], [8.793, 10.094, 13.54], [3.642, 9.922, 16.323], [3.355, 5.224, 20.354], [3.604, 7.727, 19.746], [1.613, 9.178, 22.213], [8.612, 7.716, 23.601], [6.647, 7.637, 19.679], [3.36, 6.425, 23.976], [10.361, 1.175, 23.976], [5.108, 3.931, 22.21], [1.335, 8.14, 18.73], [6.861, 8.866, 24.03], [6.814, 2.482, 19.891], [1.724, 0.149, 18.174], [8.612, 5.267, 18.358], [8.576, 0.212, 18.373], [6.583, 0.496, 14.73], [3.269, 4.514, 16.56], [3.407, 4.682, 12.681], [2.494, 1.689, 15.892], [9.238, 7.505, 15.066], [2.781, 8.462, 13.571], [2.08, 9.918, 10.096], [3.331, 2.534, 20.081], [5.446, 8.916, 15.372], [8.797, 2.81, 18.276], [7.076, 8.798, 16.772], [8.592, 1.377, 16.076], [7.494, 4.868, 12.17], [6.349, 10.03, 12.308], [9.004, 8.196, 19.054], [5.266, 1.538, 10.86]]}, "run_times": ["melt and quench of 2 cells with the learned potential PET-MAD, 64 runs (160 atoms): 2,989 to 5,808 s each on 4 vCPUs (AMD EPYC, Intel Xeon).", "r²SCAN relaxation, 128 runs (160 atoms): 133 to 1,210 s each on 16 vCPUs (AMD EPYC, Intel Xeon).", "HSE06 single point, 4 runs (160 atoms): 426 to 1,100 s each on 16 vCPUs (AMD EPYC, Intel Xeon)."]}